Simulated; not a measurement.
{"formula": "K2PbNp3S8", "space_group": "R3m", "property": "Mössbauer parameters", "of": {"nucleus": "237Np"}, "method": {"name": "r²SCAN+rVV10", "program": "dft", "known_error": "In our tests its isomer shifts missed 6 measured ones by 6 mm/s on average, of a range of 92."}, "notes": ["The parameters are for atoms at rest. They are calculated with harder PAW data than usual. Velocities are for the γ ray of 59.54 keV. The coupling is eQVzz, for the ground level's tabulated quadrupole moment Q of +3886 mb (Stone, IAEA, INDC(NDS)-0833, 2021).", "The isomer shift is against NpAl₂, from the density at the nucleus by a straight line that is fitted to the measured shifts of 6 sites. So few sites, of which only one is in a metal, make the known error itself unsure. The one of Np(VI) was missed by 16 mm/s when it was left out of the fit. We haven't compared this nucleus's calculated couplings with measured ones.", "Spin–orbit coupling is left out, which can move the gradients at and beside Pb and Np. In our tests it moved some heavy elements' by next to nothing, and Bi's in Bi₂Se₃ by over half.", "The gradients are those of the magnetic state, whose order, uneven filling of the orbitals or slight distortion can give a site a gradient or an asymmetry that the structure's symmetry forbids.", "The remaining notes are on the crystal's structure and ground state.", "A partly filled 5f shell has several states in r²SCAN, and a calculation can end in one that is up to 0.1 eV per atom above the lowest, with another gap and another ranking of the magnetic orders.", "The ground state's moments on neptunium are the spins alone, without the orbital moments that spin–orbit coupling brings. The real moments on neptunium, and their order, may be quite different, or they may vanish.", "r²SCAN puts the filled 5f levels of neptunium too high and the empty ones too low, so the real gap may be much wider than r²SCAN's.", "With spin–orbit coupling a gap in r²SCAN+rVV10 is usually too narrow, so it needn't be nearer the real one than the gap without.", "r²SCAN+rVV10 can choose the wrong magnetic order, or give one to a crystal that really has none."], "structure": {"cell": {"a": 8.127, "c": 22.457}, "sites": [["K", "3a", 0, 0, 0], ["K", "3a", 0, 0, 0.3655], ["Pb", "3a", 0, 0, 0.6152], ["Np", "9b", 0.1686, 0.8314, 0.8313], ["S", "3a", 0, 0, 0.2294], ["S", "3a", 0, 0, 0.7694], ["S", "9b", 0.1519, 0.8481, 0.103], ["S", "9b", 0.1756, 0.8244, 0.5643]], "relaxed_in": "r²SCAN+rVV10", "starting_structure": "a calculated one from the Alexandria database"}, "values": {"sites": {"Np": {"isomer_shift_mm_per_s": -3, "quadrupole_coupling_mm_per_s": null}}}, "ground_state": {"method": "r²SCAN+rVV10", "program": "dft", "energy_above_hull_meV_per_atom": 101, "magnetic_order": "antiferromagnetic"}, "notes_on_the_results": {"notes": ["At Np the calculation gives a quadrupole coupling eQVzz of +35.48 to +43.56 mm/s, from Vzz = +18.1 to +22.3 and η = 0.54 to 0.87, with Vzz in 10²¹ V/m².", "No quadrupole coupling is given as a value, since the f shell may be partly filled, and this calculation can't be relied on for which of its orbitals are filled.", "No hyperfine field is given, since at Np it usually comes mostly from the 5f electrons' orbital moment, which needs spin–orbit coupling."]}, "run_times": {"this_property": ["r²SCAN+rVV10 single point with electric field gradients (28 atoms, 64 k-points, spin-polarised, 800 eV cutoff): 40 min on 32 vCPUs (Intel Xeon)."]}}